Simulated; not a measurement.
{"material": "amorphous Si₄₀B₃₄Al₂₆ oxide", "family": "silicate glasses and oxynitrides", "design": {"base": "Si", "second": "B", "second_percent": 34, "third": "Al", "third_percent": 26, "fourth": null, "fourth_percent": 0, "nitrogen": 0}, "nominal_atomic_percent": {"Al": 9.63, "B": 12.59, "O": 62.96, "Si": 14.81}, "method": "One cell of this glass, which learned potentials quenched from the melt and DFT then relaxed. One cell's values scatter about the glass's. Springs kept the hot anions from pairing. So fast a quench leaves more disorder than a real glass has, and the composition may really crystallise or unmix. VASP then calculated the cells in r²SCAN+rVV10 at one k-point, without spin. A cell counts as relaxed if no force is over 0.15 eV/Å. A learned potential proposes how the ions follow a strain or a field, and directions in which it slides are pinned. That can leave one cell's modulus a fifth too high. The moduli are Voigt's averages, an upper bound. Neighbours are counted within 1.32 times the cation's usual distance to its three nearest anions, and their means are over the cations. The mean bond length averages each kind of bond's median. The formation energy is from the elements' crystals and molecules, whose runs had their own cutoff and k-meshes, with no correction. The electrons' responses are plain r²SCAN's. The spectrum is of independent electrons on a finer mesh, with the empty bands raised by HSE06's shift. Tauc's line is fitted where α is 30,000 to 200,000 per cm, and no gap is given where it ends well below the cells' lowest transitions. The index is at 633 nm, from ε∞ in a finite field, with that spectrum's dispersion.", "check_against_measurements": {"summary": "Against measurements on dense films and bulk glasses of oxides and oxynitrides, this method's mean error, and its root-mean-square error in a change, were: density 1% low and 5% (45 cases); Young's modulus 18% low and 21% (29 cases); index 1% high and 3% (34 cases); dielectric constant κ 3% low and 37% (76 cases); Tauc gap 13% low and 23% (31 cases, and 1 with no value). Over amorphous materials of all sorts, they were 1% high and 2% for 50 bond lengths, and 1% high and 13% for 53 coordination numbers. No formation energy or thermal conductivity was compared.", "properties": {"density": {"bar": "met", "least_change_taken_as_resolved": "12%"}, "Young's modulus": {"bar": "missed, with an error in a change of 21% (23% among films), against a bar of 11% and 64% for predicting no change", "least_change_taken_as_resolved": "26%"}, "refractive index": {"bar": "missed, with an error in a change of 4.1% among films, against a bar of 3.5% and 19% for predicting no change", "least_change_taken_as_resolved": "7%"}, "dielectric constant κ": {"bar": "missed, with an error in a change of 37% (45% among films), against a bar of 15% and 90% for predicting no change", "least_change_taken_as_resolved": "57%"}, "Tauc gap": {"bar": "missed, with an error in a change of 23%, against a bar of 9% and 39% for predicting no change", "least_change_taken_as_resolved": "26%"}, "mean bond length": {"bar": "missed, with an error in a change of 2.7% among films, against a bar of 2% and 22% for predicting no change", "least_change_taken_as_resolved": "4%"}, "mean coordination number": {"bar": "missed, with an error in a change of 13% (15% among films), against a bar of 10% and 69% for predicting no change", "least_change_taken_as_resolved": "17%"}}}, "atoms_in_the_cell": {"Al": 9, "B": 13, "O": 63, "Si": 15}, "density_g_per_cm3": 2.108, "youngs_modulus_gpa": 51.026, "mean_coordination": 3.73, "mean_bond_length_angstrom": 1.585, "formation_energy_ev_per_atom": -2.838, "static_dielectric_constant": 4.119, "refractive_index": 1.471, "tauc_gap_ev": 7.035, "bulk_modulus_gpa": 29.389, "shear_modulus_gpa": 21.074, "electronic_dielectric_constant": 2.14, "hse06_gap_between_levels_at_gamma_ev": 6.395, "failures": [], "structure_from_the_learned_potential": {"cubic_cell_side_angstrom": 11.266, "positions_angstrom": {"Al": [[0.688, 10.873, 6.215], [0.232, 9.743, 3.622], [9.265, 2.191, 8.245], [0.982, 8.074, 1.027], [3.039, 2.991, 4.502], [11.186, 6.725, 3.622], [9.768, 0.045, 10.51], [4.975, 3.023, 2.191], [3.958, 0.659, 5.988]], "B": [[2.598, 0.601, 8.084], [5.531, 2.575, 5.918], [3.172, 6.173, 0.514], [4.853, 8.382, 2.844], [4.808, 0.912, 9.219], [3.886, 1.074, 0.406], [7.45, 4.102, 4.913], [10.228, 9.914, 8.133], [6.734, 3.939, 0.409], [7.251, 8.002, 9.996], [8.874, 4.73, 0.491], [5.345, 7.624, 0.476], [1.781, 0.462, 3.997]], "O": [[0.986, 7.488, 7.322], [2.894, 1.156, 4.337], [11.256, 5.207, 2.836], [5.476, 8.486, 6.774], [8.601, 1.205, 9.766], [1.17, 6.707, 4.822], [6.075, 1.259, 9.016], [9.029, 3.681, 1.391], [10.031, 8.727, 7.462], [0.424, 8.229, 2.735], [10.848, 10.951, 7.479], [5.59, 7.909, 1.81], [1.438, 3.561, 4.471], [2.07, 6.745, 0.971], [7.29, 10.533, 2.456], [5.18, 8.162, 4.15], [7.877, 5.29, 5.339], [3.749, 2.417, 0.804], [4.457, 10.428, 5.344], [6.304, 3.572, 5.508], [7.85, 7.809, 6.089], [1.881, 9.541, 0.702], [9.904, 6.254, 6.677], [4.227, 0.729, 10.422], [9.832, 10.027, 9.39], [3.715, 9.131, 2.623], [10.514, 6.654, 9.156], [7.252, 8.371, 8.676], [9.889, 5.534, 0.158], [4.012, 3.728, 3.359], [1.724, 10.758, 2.97], [3.685, 0.149, 1.349], [6.113, 8.158, 10.744], [1.457, 3.257, 1.833], [8.63, 1.397, 6.835], [10.583, 2.711, 3.261], [11.16, 1.029, 10.822], [9.929, 10.345, 3.262], [4.003, 0.653, 8.097], [9.573, 7.044, 4.199], [4.124, 2.559, 5.924], [0.788, 9.293, 5.331], [6.61, 2.693, 11.06], [5.766, 1.568, 2.792], [7.343, 10.327, 6.91], [4.311, 6.827, 0.11], [0.612, 0.431, 4.677], [8.036, 3.393, 3.889], [3.1, 8.216, 5.888], [7.886, 3.237, 8.663], [1.617, 3.023, 10.473], [7.642, 4.847, 11.185], [6.012, 4.187, 1.488], [5.914, 1.306, 6.349], [8.366, 7.503, 10.571], [3.209, 4.8, 0.33], [8.494, 1.312, 2.473], [2.273, 0.237, 6.794], [10.83, 7.973, 0.113], [7.486, 0.48, 4.668], [1.795, 0.947, 9.048], [10.918, 2.513, 8.632], [9.235, 10.598, 0.684]], "Si": [[10.67, 7.257, 7.688], [1.547, 7.834, 5.84], [4.544, 8.83, 5.509], [0.649, 1.919, 9.747], [8.804, 6.626, 5.53], [0.577, 3.768, 3.133], [2.38, 3.461, 0.549], [7.014, 0.702, 3.168], [9.083, 2.878, 2.766], [2.811, 10.152, 1.804], [7.266, 2.173, 9.682], [7.032, 8.725, 7.13], [7.433, 0.529, 6.268], [9.888, 6.968, 10.615], [8.889, 10.794, 2.174]]}}, "structure_relaxed_by_dft": {"cubic_cell_side_angstrom": 11.261, "positions_angstrom": {"Al": [[0.689, 10.882, 6.153], [0.263, 9.788, 3.571], [9.269, 2.242, 8.28], [0.988, 8.063, 1.007], [2.995, 3.032, 4.541], [11.184, 6.756, 3.599], [9.705, 0.008, 10.477], [4.931, 3.012, 2.298], [3.974, 0.691, 5.987]], "B": [[2.565, 0.625, 8.053], [5.532, 2.606, 5.904], [3.155, 6.115, 0.562], [4.907, 8.352, 2.843], [4.783, 1.014, 9.184], [3.913, 1.072, 0.424], [7.435, 4.134, 4.865], [10.22, 9.909, 8.069], [6.714, 3.913, 0.47], [7.256, 7.957, 9.974], [8.88, 4.695, 0.477], [5.369, 7.542, 0.497], [1.822, 0.471, 3.925]], "O": [[1.01, 7.473, 7.268], [2.897, 1.202, 4.299], [11.193, 5.196, 2.882], [5.477, 8.536, 6.782], [8.578, 1.201, 9.744], [1.203, 6.711, 4.766], [6.064, 1.322, 8.976], [9.076, 3.627, 1.35], [10.043, 8.706, 7.415], [0.445, 8.252, 2.71], [10.807, 10.949, 7.382], [5.649, 7.872, 1.814], [1.375, 3.56, 4.564], [2.04, 6.712, 0.963], [7.252, 10.516, 2.527], [5.243, 8.187, 4.157], [7.893, 5.324, 5.261], [3.69, 2.346, 0.983], [4.451, 10.454, 5.321], [6.316, 3.6, 5.508], [7.838, 7.822, 6.095], [1.918, 9.505, 0.663], [9.897, 6.244, 6.648], [4.184, 0.944, 10.383], [9.839, 10.022, 9.332], [3.741, 9.058, 2.603], [10.562, 6.651, 9.124], [7.252, 8.408, 8.679], [9.897, 5.48, 0.093], [3.96, 3.794, 3.41], [1.806, 10.754, 2.904], [3.837, 0.016, 1.243], [6.114, 8.037, 10.723], [1.409, 3.216, 1.933], [8.612, 1.472, 6.871], [10.522, 2.696, 3.332], [11.119, 0.947, 10.837], [9.959, 10.368, 3.147], [3.975, 0.721, 8.066], [9.598, 7.138, 4.208], [4.12, 2.581, 5.918], [0.817, 9.295, 5.286], [6.609, 2.675, 11.085], [5.724, 1.564, 2.91], [7.366, 10.357, 6.92], [4.315, 6.746, 0.193], [0.63, 0.389, 4.579], [7.977, 3.411, 3.826], [3.129, 8.213, 5.85], [7.914, 3.3, 8.733], [1.621, 2.911, 10.574], [7.612, 4.845, 11.259], [5.987, 4.127, 1.551], [5.915, 1.329, 6.331], [8.385, 7.449, 10.514], [3.176, 4.733, 0.42], [8.447, 1.304, 2.445], [2.253, 0.273, 6.751], [10.815, 7.947, 0.116], [7.555, 0.524, 4.695], [1.75, 0.9, 9.031], [10.922, 2.523, 8.696], [9.045, 10.578, 0.614]], "Si": [[10.692, 7.24, 7.647], [1.576, 7.84, 5.79], [4.567, 8.857, 5.494], [0.639, 1.86, 9.795], [8.801, 6.66, 5.507], [0.518, 3.759, 3.215], [2.35, 3.399, 0.657], [7.001, 0.707, 3.218], [9.052, 2.865, 2.749], [2.88, 10.095, 1.757], [7.259, 2.195, 9.691], [7.038, 8.756, 7.135], [7.447, 0.571, 6.292], [9.906, 6.933, 10.579], [8.83, 10.779, 2.133]]}}, "run_times": ["melt and quench on the learned potential PET-MAD-S 1.6 (with VASP's single points, to correct its pressure), 5 runs (97 to 100 atoms): 6,569 to 6,864 s each on 4 vCPUs (AMD EPYC).", "r²SCAN+rVV10 relaxation in VASP, 6 runs (97 to 100 atoms): 281 to 772 s each on 16 vCPUs (AMD EPYC, Intel Xeon).", "r²SCAN response to a field in VASP, 4 runs (97 to 100 atoms): 656 to 1,425 s each on 16 vCPUs (AMD EPYC, Intel Xeon).", "r²SCAN response to a field in VASP (again, by damped steps, as the Born charges had missed their sum rule), 2 runs (100 atoms): 1,183 to 1,751 s each on 16 vCPUs (AMD EPYC, Intel Xeon).", "r²SCAN+rVV10 force constants in VASP, 4 runs (97 to 100 atoms): 371 to 687 s each on 16 vCPUs (AMD EPYC, Intel Xeon).", "r²SCAN+rVV10 elastic constants in VASP, 6 runs (97 to 100 atoms): 730 to 1,445 s each on 16 vCPUs (AMD EPYC, Intel Xeon).", "HSE06 levels in VASP, 4 runs (97 to 100 atoms): 121 to 196 s each on 16 vCPUs (AMD EPYC, Intel Xeon).", "r²SCAN optical spectrum in VASP, 4 runs (97 to 100 atoms): 513 to 1,190 s each on 16 vCPUs (AMD EPYC).", "melt and quench on the learned potential PET-MAD-S 1.6 (97 atoms): 5,557 s on 4 vCPUs (AMD EPYC)."]}